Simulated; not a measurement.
{"formula": "FePt", "space_group": "P4/mmm", "property": "relaxed structure and ground state", "method": {"name": "revPBE+D3", "program": "dft", "in_general": "The crystal is relaxed with density functional theory in a plane-wave PAW code, using revPBE+D3, with spin. That is revPBE, a GGA functional, with the D3(BJ) correction for dispersion forces. DFT starts from a learned potential's guess (PET-MAD or PET-OMat) where that lies near the starting structure, and from the starting structure too where the guess goes far. A few collinear magnetic orders are tried wherever a moment survives, and the relaxation keeps the starting symmetry unless such an order lowers it. All this is at 0 K, for perfectly ordered crystals, without zero-point energy, spin–orbit coupling or a Hubbard U."}, "caution": "Some of these results are doubtful; see the notes after them.", "values": {"volume_Å3_per_atom": 13.38, "density_g_per_cm3": 15.57, "formation_energy_eV_per_atom": -0.204, "band_gap_eV": 0.0, "magnetic_order": "antiferromagnetic", "net_spin_moment_μB_per_formula_unit": 0.0, "largest_atomic_spin_moment_μB": 2.94}, "structure": {"cell": {"a": 2.717, "c": 3.624}, "sites": [["Fe", "1a", 0, 0, 0], ["Pt", "1d", 0.5, 0.5, 0.5]], "relaxed_in": "revPBE+D3", "starting_structure": "a measured one from the Crystallography Open Database", "before_relaxation": {"space_group": "P4/mmm", "cell": {"a": 2.722, "c": 3.7}, "sites": [["Fe", "1a", 0, 0, 0], ["Pt", "1d", 0.5, 0.5, 0.5]]}}, "measured": ["Measured at an unlisted temperature: a = 2.722 Å and c = 3.700 Å (Yuasa et al., Journal of the Physical Society of Japan 63, 3129, 1994; COD 1540807). The relaxed volume is 2.4% smaller."], "notes_on_the_results": {"notes": ["Relaxed FePt: space group P4/mmm, 2 atoms in the primitive cell, 13.38 Å³ per atom, 15.57 g/cm³", "Neighbours: Fe has 8 Pt at 2.64 Å and 4 Fe at 2.72 Å [cuboctahedron]. Pt has 8 Fe at 2.64 Å and 4 Pt at 2.72 Å [cuboctahedron].", "Formation energy: −0.204 eV per atom, from ferromagnetic bcc Fe (space group Im-3m) and fcc Pt (space group Fm-3m).", "Magnetism: undecided, since the lowest states are too close to rank with confidence. One has a net moment of 3.2 μB per formula unit, and the results here are for another, which is antiferromagnetic, with no net moment. Spins are parallel out to 2.72 Å, and opposed in all of the Fe–Fe pairs at 3.62 Å and in none at 3.84 Å. The spins form alternating (001) layers, 3.6 Å apart. The moments within atomic spheres, whose radii are about 0.4 of each atom's shortest bond and so grow with it, are Fe ±2.94 μB.", "This is the lowest state found from ten collinear starts. On the structure relaxed from parallel spins, rougher runs with fewer k-points give the states these energies in meV per Fe, by the share of Fe–Fe pairs that are opposed: parallel, 0; this order (none at 2.69 Å, all at 3.71 Å and none at 3.81 Å), +5.5; half at 2.69 Å, none at 3.71 Å and all at 3.81 Å, +22; 1/4 at 2.69 Å, none at 3.71 Å and half at 3.81 Å, +36; all at 2.69 Å, all at 3.71 Å and none at 3.81 Å, +63. With each relaxed and with the full k-points, this state lies 3.7 meV per Fe below parallel spins. The list leaves out further states, from +108 up.", "Band gap (revPBE+D3): none, so it is a metal. The density of states at the Fermi level, averaged over about 0.1 eV, is 0.71 per eV per atom."]}, "run_times": {"this_calculation": ["revPBE+D3 single point, 14 runs: from 3 s (2 atoms, 294 k-points, spin-polarised) to 29 s (8 atoms, 504 k-points, spin-polarised, light settings) on 4 vCPUs (Intel Xeon), summing to 2.4 min.", "revPBE+D3 relaxation, 4 runs (spin-polarised): from 20 s (4 atoms, 686 k-points, 6 steps) to 2.0 min (2 atoms, 7,776 k-points, 5 steps) on 4 vCPUs (Intel Xeon), summing to 3.5 min.", "revPBE+D3 relaxation (4 atoms, 3,888 k-points, spin-polarised, 5 steps): 78 s on 16 vCPUs (AMD EPYC).", "revPBE+D3 single point with band energies (4 atoms, 3,888 k-points, bands at 355 k-points, spin-polarised): 62 s on 4 vCPUs (Intel Xeon).", "s-dftd3, D3 dispersion energies at several volumes (2 atoms): 1 s on 4 vCPUs (AMD EPYC).", "Together these used 48 vCPU-minutes."]}}